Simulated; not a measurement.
{"formula": "HfZrO4", "space_group": "P2_1", "property": "a dopant's or impurity's charge states, levels and formation energy", "of": {"defect": "Re on Zr's site"}, "series": ["Guests on Zr's site in HfZrO4 (P2_1)", "Re on Zr's site in different crystals"], "results": {"r²SCAN": {"method": {"name": "r²SCAN supercell at one k-point, searched from several starting structures in PBEsol, corrected for its size, and set against HSE06's band edges, with the energies of the states that are stable or nearly so from a larger supercell of 192 atoms", "program": "VASP 6.6.1 for the supercells and the alignment of the band edges, and our DFT code for the host's permittivities, gap in HSE06 and competing phases, with our own scripts for the search, the relaxations and the size correction", "known_error": "As it's run here, against 33 measured levels of 4d and 5d metals on a site (21 in Si or Ge), this method was 0.18 eV off on average, or 14% of the gap (35% at worst), and mostly too high, where guessing mid-gap is 26% off. Any that it didn't find in the gap (5) count as at its edge. That passed our mark. The tests of the method as it's run here weren't blind: the calculation, and our rules for which values count, were refined after results on those cases had been seen, though nothing was fitted to them. Formation energies were checked only for 8 interstitial 3d metals in Si, and were 0.43 eV (16%) from measured ones on average, and mostly too low.", "formation_energies": "They are VASP's, all lowered by 0.40 eV, which is our DFT code's difference from it on single points at a charge of +1, each with its own elements. That is because VASP's PAW files here are lighter. At a charge of −5 the shifted energy still lies about 0.40 eV below our DFT code's. The codes' difference can change with the guest's valence and bonds, so at another charge most of that shift may not apply."}, "values": {"host_band_gap_in_HSE06_eV": 5.71, "stable_charges": [3, 2, 1, 0, -1, -2, -3, -5], "further_charges_may_be_stable": true, "transition_levels": [{"charges": "+3/+2", "above_valence_band_eV": 1.63, "below_conduction_band_eV": 4.08}, {"charges": "+2/+1", "above_valence_band_eV": 1.9, "below_conduction_band_eV": 3.81}, {"charges": "+1/0", "above_valence_band_eV": 3.07, "below_conduction_band_eV": 2.63}, {"charges": "0/-1", "above_valence_band_eV": 4.22, "below_conduction_band_eV": 1.48}, {"charges": "-1/-2", "above_valence_band_eV": 4.64, "below_conduction_band_eV": 1.06}, {"charges": "-2/-3", "above_valence_band_eV": 4.73, "below_conduction_band_eV": 0.97}, {"charges": "-3/-5", "above_valence_band_eV": 4.84, "below_conduction_band_eV": 0.86}], "formation_energy_with_fermi_level_at_valence_band_top_eV": {"+3": -5.17, "+2": -3.54, "+1": -1.65, "0": 1.43, "-1": 5.65, "-2": 10.29, "-3": 15.03, "-4": 19.89, "-5": 24.71}, "formation_energy_with_fermi_level_in_mid_gap_eV": 1.21, "growth_for_these_energies": {"favours_the_defect": "most", "chemical_potentials_from_elements_at_0_K_eV": {"Re": 0.0, "Zr": -6.31}, "in_equilibrium_with": ["the phases into which the crystal would decompose, in its place", "solid ReO₂ from the Materials Project", "solid ZrO₂ from the Materials Project"]}, "unpaired_electrons": {"+3": 0, "+2": 1, "+1": 2, "0": 3, "-1": 2, "-2": 1, "-3": 0, "-5": 0}, "capture_of_a_carrier": {"charge_before": 0, "captures": "hole", "zero_phonon_line_eV": 3.07, "relaxation_energy_eV": 1.22, "mean_phonon_energy_meV": 59, "huang_rhys_factor": 20.7, "classical_barrier_to_nonradiative_capture_eV": 0.71, "emission_peak_if_radiative_eV": 1.86, "emission_width_at_300_K_eV": 0.7}}, "bader_charges": {"method": "Bader's partition of r²SCAN's density in our DFT code, on VASP's structures and spins, in units of e. They are usually much smaller than formal charges.", "by_the_cell's_charge": {"+3": {"guest": 3.06, "atom_that_it_replaces": 2.69, "nearest_neighbours": [{"element": "O", "count": 7, "mean_charge": -1.17, "in_the_perfect_crystal": -1.36}]}, "+2": {"guest": 2.83, "atom_that_it_replaces": 2.69, "nearest_neighbours": [{"element": "O", "count": 7, "mean_charge": -1.22, "in_the_perfect_crystal": -1.36}]}, "+1": {"guest": 2.59, "atom_that_it_replaces": 2.69, "nearest_neighbours": [{"element": "O", "count": 7, "mean_charge": -1.27, "in_the_perfect_crystal": -1.36}]}, "0": {"guest": 2.27, "atom_that_it_replaces": 2.69, "nearest_neighbours": [{"element": "O", "count": 6, "mean_charge": -1.3, "in_the_perfect_crystal": -1.36}]}, "−1": {"guest": 1.85, "atom_that_it_replaces": 2.69, "nearest_neighbours": [{"element": "O", "count": 6, "mean_charge": -1.31, "in_the_perfect_crystal": -1.36}]}, "−2": {"guest": 1.41, "atom_that_it_replaces": 2.69, "nearest_neighbours": [{"element": "O", "count": 6, "mean_charge": -1.31, "in_the_perfect_crystal": -1.36}]}, "−3": {"guest": 1.0, "atom_that_it_replaces": 2.69, "nearest_neighbours": [{"element": "O", "count": 6, "mean_charge": -1.31, "in_the_perfect_crystal": -1.36}]}, "−5": {"guest": 0.45, "atom_that_it_replaces": 2.69, "nearest_neighbours": [{"element": "O", "count": 4, "mean_charge": -1.31, "in_the_perfect_crystal": -1.36}]}}}, "second_code": {"method": "Our DFT code repeated the stable states in r²SCAN as single points on VASP's structures and spins, with its own PAW files and its own energies of the elements. It then searched each for a lower electronic state, with the spin free and the atoms held. The structures, the band edges, any change in a larger supercell and any hydrogen-like estimate are taken from the first calculation, so those aren't checked.", "levels_above_valence_band": {"(+3/+2)": {"VASP_eV": 1.63, "dft_eV": 1.77, "difference_as_percent_of_the_gap": 2.5}, "(+2/+1)": {"VASP_eV": 1.9, "dft_eV": 2.05, "difference_as_percent_of_the_gap": 2.6}, "(+1/0)": {"VASP_eV": 3.07, "dft_eV": 3.2, "difference_as_percent_of_the_gap": 2.2}, "(0/−1)": {"VASP_eV": 4.22, "dft_eV": 4.33, "difference_as_percent_of_the_gap": 1.8}, "(−1/−2)": {"VASP_eV": 4.64, "dft_eV": 4.72, "difference_as_percent_of_the_gap": 1.4}, "(−2/−3)": {"VASP_eV": 4.73, "dft_eV": 4.79, "difference_as_percent_of_the_gap": 0.9}, "(−3/−5)": {"VASP_eV": 4.84, "dft_eV": 4.86, "difference_as_percent_of_the_gap": 0.3}}, "formation_energy_from_the_elements_in_mid_gap": {"VASP_eV": 7.91, "dft_eV": 7.52, "difference_as_percent": -5.0}, "search_by_charge": {"+3": "It found no state more than 0.05 eV lower.", "+2": "It found no state more than 0.05 eV lower.", "+1": "It found no state more than 0.05 eV lower.", "0": "It found no state more than 0.05 eV lower.", "−1": "It found no state more than 0.05 eV lower.", "−2": "It found no state more than 0.05 eV lower.", "−3": "It found no state more than 0.05 eV lower.", "−5": "It found no state more than 0.05 eV lower."}}, "g0w0": {"method": "Our DFT code ran G₀W₀ from r²SCAN, without spin–orbit coupling, on the host's own cell, with a k-mesh of 3×3×3, and on the defect's closed shells, with the supercell's 96 sites and one k-point. A closed shell's quasiparticle gives the level with the atoms held, and our own code corrects that for the cell's size, taking its charge as a point. VASP's energy of the relaxation that follows is added where an electron leaves, and subtracted where one arrives. A level that takes several electrons at once is the mean of its steps. These levels weren't converged in the cell's size or checked against measurements, and a d or f level can depend strongly on the functional from which G₀W₀ starts.", "host's_gap_eV": 6.01, "levels": {"(+3/+2)": {"r²SCAN's_level_as_percent_of_HSE06's_gap": 29, "G₀W₀'s_level_above_its_valence_band_eV": 1.56, "as_percent_of_its_gap": 26, "steps": [{"from_charge": 3, "to_charge": 2, "G₀W₀'s_level_with_the_atoms_held_eV": 2.32, "r²SCAN's_relaxation_energy_eV": 0.69, "change_in_a_larger_supercell_eV": -0.07}]}, "(−2/−3)": {"r²SCAN's_level_as_percent_of_HSE06's_gap": 83, "G₀W₀'s_level_above_its_valence_band_eV": 4.87, "as_percent_of_its_gap": 81, "steps": [{"from_charge": -3, "to_charge": -2, "G₀W₀'s_level_with_the_atoms_held_eV": 3.94, "r²SCAN's_relaxation_energy_eV": 0.89, "change_in_a_larger_supercell_eV": 0.04}]}}}}, "HSE06": {"method": {"name": "HSE06 supercell at one k-point, with the atoms relaxed from where r²SCAN left them after a search in PBEsol, and corrected for its size, with r²SCAN's changes of energy in a larger supercell of 192 atoms", "program": "Our DFT code, after the semilocal runs in VASP 6.6.1, with our own scripts for the search, the relaxations and the size correction", "known_error": "As it's run here, against 33 measured levels of 4d and 5d metals on a site (21 in Si or Ge), this method was 0.12 eV off on average, or 10% of the gap (32% at worst), and mostly too high, where guessing mid-gap is 26% off. Any that it didn't find in the gap (6) count as at its edge. That passed our mark. The tests of the method as it's run here weren't blind: the calculation, and our rules for which values count, were refined after results on those cases had been seen, though nothing was fitted to them."}, "values": {"host_band_gap_eV": 5.74, "stable_charges": [3, 2, 1, 0, -1, -2, -3, -4, -5], "transition_levels": [{"charges": "+3/+2", "above_valence_band_eV": 1.61, "below_conduction_band_eV": 4.13}, {"charges": "+2/+1", "above_valence_band_eV": 1.9, "below_conduction_band_eV": 3.84}, {"charges": "+1/0", "above_valence_band_eV": 3.04, "below_conduction_band_eV": 2.7}, {"charges": "0/-1", "above_valence_band_eV": 4.42, "below_conduction_band_eV": 1.32}, {"charges": "-1/-2", "above_valence_band_eV": 4.87, "below_conduction_band_eV": 0.86}, {"charges": "-2/-3", "above_valence_band_eV": 4.89, "below_conduction_band_eV": 0.85}, {"charges": "-3/-4", "above_valence_band_eV": 4.96, "below_conduction_band_eV": 0.78}, {"charges": "-4/-5", "above_valence_band_eV": 4.96, "below_conduction_band_eV": 0.78}], "capture_of_a_carrier": {"charge_before": 0, "captures": "hole", "zero_phonon_line_eV": 3.04, "relaxation_energy_eV": 1.3, "mean_phonon_energy_meV": 65, "huang_rhys_factor": 20.0, "classical_barrier_to_nonradiative_capture_eV": 0.58, "emission_peak_if_radiative_eV": 1.74, "emission_width_at_300_K_eV": 0.74}}}, "DD-RSH-CAM": {"method": {"name": "DD-RSH-CAM supercell at one k-point, with the atoms relaxed from where r²SCAN left them after a search in PBEsol, and corrected for its size, with r²SCAN's changes of energy in a larger supercell of 192 atoms", "program": "Our DFT code, after the semilocal runs in VASP 6.6.1, with our own scripts for the search, the relaxations and the size correction", "known_error": "As it's run here, against 31 measured levels of 4d and 5d metals on a site (21 in Si or Ge), this method was 0.17 eV off on average, or 13% of the gap (32% at worst), and mostly too high, where guessing mid-gap is 25% off. Any that it didn't find in the gap (6) count as at its edge. That passed our mark. It gave no value for 2 more. The tests of the method as it's run here weren't blind: the calculation, and our rules for which values count, were refined after results on those cases had been seen, though nothing was fitted to them."}, "values": {"host_band_gap_eV": 6.72, "stable_charges": [3, 2, 1, 0, -1, -4, -5], "further_charges_may_be_stable": true, "transition_levels": [{"charges": "+3/+2", "above_valence_band_eV": 2.07, "below_conduction_band_eV": 4.65}, {"charges": "+2/+1", "above_valence_band_eV": 2.29, "below_conduction_band_eV": 4.43}, {"charges": "+1/0", "above_valence_band_eV": 3.37, "below_conduction_band_eV": 3.35}, {"charges": "0/-1", "above_valence_band_eV": 5.14, "below_conduction_band_eV": 1.58}, {"charges": "-1/-4", "above_valence_band_eV": 5.62, "below_conduction_band_eV": 1.1}, {"charges": "-4/-5", "above_valence_band_eV": 5.69, "below_conduction_band_eV": 1.03}]}}}, "formation_energy_from_the_elements_in_mid_gap": {"about": "The guest comes from its element at 0 K, and any atom that it replaces returns to its own, so no compound limits their chemical potentials. The Fermi level is in the middle of HSE06's gap, and each method has its own lowest charge there. The elements have r²SCAN's structures and magnetic orders in each method, but for weak moments and moves worth under 0.05 eV, and any change that r²SCAN found in a larger supercell is added in each. Unless it's noted otherwise, the r²SCAN and rev-vdW-DF2 values are VASP's, shifted by our DFT code's difference from it on single points in r²SCAN. The HSE06 value comes from the same code and supercells as its levels, with no dispersion forces. The rev-vdW-DF2 value comes from single points in VASP on r²SCAN's structures and spins, at each charge within 0.5 eV of the lowest in r²SCAN. HSE06's and rev-vdW-DF2's formation energies haven't been checked against measurements. HSE06's value rests on elemental Re and Zr, and a hybrid is poorly suited to a metal with partly filled d bands. The shift of VASP's values is 0.40 eV downwards.", "r²SCAN": {"program": "VASP, shifted towards our DFT code", "charge": 1, "energy_eV": 7.52}, "HSE06": {"program": "our DFT code", "charge": 1, "energy_eV": 7.51, "by_charge_with_fermi_level_at_valence_band_top_eV": {"+3": 1.14, "+2": 2.74, "+1": 4.64, "0": 7.68, "−1": 12.09, "−2": 16.97, "−3": 21.86, "−4": 26.81, "−5": 31.77}}, "rev-vdW-DF2": {"program": "VASP, shifted towards our DFT code", "charge": 1, "energy_eV": 7.45}, "agreement": {"on_the_sign": "they agree", "spread_eV": 0.07, "spread_as_percent_of_the_mean_size": 1}}, "explaining_quantities": {"about": "These are for the first supercell, and the charges that came out stable, except those whose energy is only an estimate. Each functional relaxes from the last one's structure, and stops once it's predicted to gain under 8 meV more (16 in r²SCAN, after its first step), so distances may be a few hundredths of an Å off its own minimum, or still the last one's. One k-point can split bonds that should be equal, by as much as 6% for a soft centre in a narrow gap, and so a splitting of that size doesn't show a real distortion. A guest's move off its site may be false too. Orbitals are Kohn–Sham ones at the supercell's one k-point, which misses the band edges, and count from that functional's own valence-band top with no correction for the cell's charge, so they aren't transition levels. The nearest atoms needn't all be bonded.", "host_band_edges_on_r²SCAN's_structure_with_the_mean_potentials_aligned": {"r²SCAN": {"valence_band_top_eV": 0.0, "conduction_band_bottom_eV": 4.57}, "HSE06": {"valence_band_top_eV": -0.73, "conduction_band_bottom_eV": 4.98}}, "host_static_permittivity_in_r²SCAN_principal_values": [20.5, 24.6, 25.8], "r²SCAN": {"moments_and_shares": "within VASP's atomic spheres", "nearest_atoms_of_the_replaced_atom_Å": {"O": [2.04, 2.14, 2.14, 2.15, 2.17, 2.27, 2.27]}, "by_charge": {"+3": {"no_atom_moved_in_this_functional": true, "nearest_atoms_Å": {"O": [1.79, 1.91, 1.92, 1.95, 2.0, 2.16, 2.17]}, "guest_off_its_site_Å": 0.06, "largest_move_of_a_host_atom_Å": 0.32, "the_cell's_moment_μB": 0, "highest_filled_orbital": {"eV": -0.12, "percent_on_the_guest": 0}, "lowest_empty_orbital": {"eV": 1.44, "percent_on_the_guest": 63}}, "+2": {"no_atom_moved_in_this_functional": true, "nearest_atoms_Å": {"O": [1.86, 1.96, 1.98, 1.99, 2.02, 2.17, 2.18]}, "guest_off_its_site_Å": 0.05, "largest_move_of_a_host_atom_Å": 0.23, "the_cell's_moment_μB": 1, "moment_on_the_guest_μB": 0.8, "highest_filled_orbital": {"eV": 1.09, "percent_on_the_guest": 62}, "lowest_empty_orbital": {"eV": 1.61, "percent_on_the_guest": 64}}, "+1": {"no_atom_moved_in_this_functional": true, "nearest_atoms_Å": {"O": [1.96, 1.98, 2.03, 2.05, 2.08, 2.15, 2.21]}, "guest_off_its_site_Å": 0.06, "largest_move_of_a_host_atom_Å": 0.17, "the_cell's_moment_μB": 2, "moment_on_the_guest_μB": 1.62, "highest_filled_orbital": {"eV": 1.2, "percent_on_the_guest": 64}, "lowest_empty_orbital": {"eV": 3.09, "percent_on_the_guest": 75}}, "0": {"no_atom_moved_in_this_functional": true, "nearest_atoms_Å": {"O": [2.0, 2.02, 2.03, 2.08, 2.1, 2.12, 2.81]}, "guest_off_its_site_Å": 0.29, "largest_move_of_a_host_atom_Å": 0.26, "the_cell's_moment_μB": 3, "moment_on_the_guest_μB": 2.47, "highest_filled_orbital": {"eV": 1.9, "percent_on_the_guest": 68}, "lowest_empty_orbital": {"eV": 3.86, "percent_on_the_guest": 71}}, "-1": {"nearest_atoms_Å": {"O": [2.04, 2.07, 2.1, 2.12, 2.13, 2.18], "Hf": [2.97]}, "guest_off_its_site_Å": 0.43, "largest_move_of_a_host_atom_Å": 0.3, "the_cell's_moment_μB": 2, "moment_on_the_guest_μB": 1.76, "highest_filled_orbital": {"eV": 2.86, "percent_on_the_guest": 68}, "lowest_empty_orbital": {"eV": 4.06, "percent_on_the_guest": 75}}, "-2": {"nearest_atoms_Å": {"O": [2.08, 2.1, 2.11, 2.16, 2.23, 2.3], "Hf": [2.87]}, "guest_off_its_site_Å": 0.57, "largest_move_of_a_host_atom_Å": 0.5, "the_cell's_moment_μB": 1, "moment_on_the_guest_μB": 0.93, "highest_filled_orbital": {"eV": 3.12, "percent_on_the_guest": 72}, "lowest_empty_orbital": {"eV": 4.09, "percent_on_the_guest": 68}}, "-3": {"nearest_atoms_Å": {"O": [2.08, 2.12, 2.13, 2.26, 2.27, 2.43], "Hf": [2.75]}, "guest_off_its_site_Å": 0.71, "largest_move_of_a_host_atom_Å": 0.6, "the_cell's_moment_μB": 0, "highest_filled_orbital": {"eV": 3.15, "percent_on_the_guest": 74}, "lowest_empty_orbital": {"eV": 4.61, "percent_on_the_guest": 1}}, "-5": {"nearest_atoms_Å": {"O": [2.05, 2.12, 2.14, 2.15], "Hf": [2.57], "Zr": [2.7, 2.77]}, "guest_off_its_site_Å": 0.95, "largest_move_of_a_host_atom_Å": 0.73, "the_cell's_moment_μB": 0, "highest_filled_orbital": {"eV": 3.02, "percent_on_the_guest": 59}, "lowest_empty_orbital": {"eV": 4.59, "percent_on_the_guest": 1}}}}, "HSE06": {"moments_and_shares": "Hirshfeld's and Voronoi's, in our DFT code", "nearest_atoms_of_the_replaced_atom_Å": {"O": [2.04, 2.13, 2.14, 2.15, 2.16, 2.25, 2.26]}, "by_charge": {"+3": {"nearest_atoms_Å": {"O": [1.76, 1.87, 1.88, 1.94, 1.99, 2.15, 2.16]}, "guest_off_its_site_Å": 0.07, "largest_move_of_a_host_atom_Å": 0.35, "the_cell's_moment_μB": 0, "highest_filled_orbital": {"eV": -0.12, "percent_on_the_guest": 0}, "lowest_empty_orbital": {"eV": 2.77, "percent_on_the_guest": 51}}, "+2": {"nearest_atoms_Å": {"O": [1.83, 1.94, 1.95, 1.97, 1.99, 2.16, 2.16]}, "guest_off_its_site_Å": 0.05, "largest_move_of_a_host_atom_Å": 0.25, "the_cell's_moment_μB": 1, "moment_on_the_guest_μB": 0.73, "highest_filled_orbital": {"eV": 1.18, "percent_on_the_guest": 48}, "lowest_empty_orbital": {"eV": 3.01, "percent_on_the_guest": 53}}, "+1": {"nearest_atoms_Å": {"O": [1.95, 1.96, 2.0, 2.03, 2.06, 2.12, 2.2]}, "guest_off_its_site_Å": 0.06, "largest_move_of_a_host_atom_Å": 0.18, "the_cell's_moment_μB": 2, "moment_on_the_guest_μB": 1.52, "highest_filled_orbital": {"eV": 1.34, "percent_on_the_guest": 52}, "lowest_empty_orbital": {"eV": 4.49, "percent_on_the_guest": 60}}, "0": {"nearest_atoms_Å": {"O": [1.99, 2.01, 2.03, 2.07, 2.09, 2.11, 2.81]}, "guest_off_its_site_Å": 0.29, "largest_move_of_a_host_atom_Å": 0.28, "the_cell's_moment_μB": 3, "moment_on_the_guest_μB": 2.32, "highest_filled_orbital": {"eV": 1.98, "percent_on_the_guest": 56}, "lowest_empty_orbital": {"eV": 5.22, "percent_on_the_guest": 52}}, "-1": {"nearest_atoms_Å": {"O": [2.02, 2.06, 2.08, 2.11, 2.12, 2.17], "Hf": [2.97]}, "guest_off_its_site_Å": 0.43, "largest_move_of_a_host_atom_Å": 0.31, "the_cell's_moment_μB": 2, "moment_on_the_guest_μB": 1.64, "highest_filled_orbital": {"eV": 3.3, "percent_on_the_guest": 56}, "lowest_empty_orbital": {"eV": 5.58, "percent_on_the_guest": 50}}, "-2": {"nearest_atoms_Å": {"O": [2.07, 2.09, 2.1, 2.16, 2.22, 2.28], "Hf": [2.89]}, "guest_off_its_site_Å": 0.55, "largest_move_of_a_host_atom_Å": 0.49, "the_cell's_moment_μB": 1, "moment_on_the_guest_μB": 0.86, "highest_filled_orbital": {"eV": 3.57, "percent_on_the_guest": 62}, "lowest_empty_orbital": {"eV": 5.57, "percent_on_the_guest": 43}}, "-3": {"nearest_atoms_Å": {"O": [2.07, 2.09, 2.12, 2.27, 2.27, 2.44], "Hf": [2.75]}, "guest_off_its_site_Å": 0.71, "largest_move_of_a_host_atom_Å": 0.58, "the_cell's_moment_μB": 0, "highest_filled_orbital": {"eV": 3.49, "percent_on_the_guest": 61}, "lowest_empty_orbital": {"eV": 5.8, "percent_on_the_guest": 1}}, "-4": {"nearest_atoms_Å": {"O": [2.01, 2.04, 2.08, 2.1], "Hf": [2.58], "Zr": [2.77, 2.87]}, "guest_off_its_site_Å": 0.98, "largest_move_of_a_host_atom_Å": 0.71, "the_cell's_moment_μB": 1, "moment_on_the_guest_μB": 0.85, "highest_filled_orbital": {"eV": 3.21, "percent_on_the_guest": 52}, "lowest_empty_orbital": {"eV": 5.3, "percent_on_the_guest": 34}}, "-5": {"nearest_atoms_Å": {"O": [2.04, 2.11, 2.12, 2.12], "Hf": [2.55], "Zr": [2.67, 2.74]}, "guest_off_its_site_Å": 0.99, "largest_move_of_a_host_atom_Å": 0.71, "the_cell's_moment_μB": 0, "highest_filled_orbital": {"eV": 3.4, "percent_on_the_guest": 48}, "lowest_empty_orbital": {"eV": 5.77, "percent_on_the_guest": 0}}}}, "DD-RSH-CAM": {"moments_and_shares": "Hirshfeld's and Voronoi's, in our DFT code", "nearest_atoms_of_the_replaced_atom_Å": {"O": [2.03, 2.12, 2.12, 2.13, 2.16, 2.25, 2.29]}, "by_charge": {"+3": {"nearest_atoms_Å": {"O": [1.74, 1.85, 1.85, 1.92, 2.0, 2.16, 2.2]}, "guest_off_its_site_Å": 0.07, "largest_move_of_a_host_atom_Å": 0.36, "the_cell's_moment_μB": 0, "highest_filled_orbital": {"eV": -0.12, "percent_on_the_guest": 0}, "lowest_empty_orbital": {"eV": 3.73, "percent_on_the_guest": 52}}, "+2": {"nearest_atoms_Å": {"O": [1.82, 1.93, 1.93, 1.97, 1.98, 2.19, 2.19]}, "guest_off_its_site_Å": 0.04, "largest_move_of_a_host_atom_Å": 0.25, "the_cell's_moment_μB": 1, "moment_on_the_guest_μB": 0.77, "highest_filled_orbital": {"eV": 1.08, "percent_on_the_guest": 47}, "lowest_empty_orbital": {"eV": 3.9, "percent_on_the_guest": 54}}, "+1": {"nearest_atoms_Å": {"O": [1.94, 1.95, 1.98, 2.02, 2.06, 2.13, 2.23]}, "guest_off_its_site_Å": 0.06, "largest_move_of_a_host_atom_Å": 0.18, "the_cell's_moment_μB": 2, "moment_on_the_guest_μB": 1.56, "highest_filled_orbital": {"eV": 1.23, "percent_on_the_guest": 50}, "lowest_empty_orbital": {"eV": 5.58, "percent_on_the_guest": 51}}, "0": {"nearest_atoms_Å": {"O": [1.99, 2.01, 2.03, 2.06, 2.08, 2.1, 2.84]}, "guest_off_its_site_Å": 0.27, "largest_move_of_a_host_atom_Å": 0.29, "the_cell's_moment_μB": 3, "moment_on_the_guest_μB": 2.38, "highest_filled_orbital": {"eV": 1.87, "percent_on_the_guest": 56}, "lowest_empty_orbital": {"eV": 6.33, "percent_on_the_guest": 49}}, "-1": {"nearest_atoms_Å": {"O": [2.01, 2.07, 2.09, 2.1, 2.13, 2.16, 3.0]}, "guest_off_its_site_Å": 0.4, "largest_move_of_a_host_atom_Å": 0.33, "the_cell's_moment_μB": 2, "moment_on_the_guest_μB": 1.68, "highest_filled_orbital": {"eV": 3.62, "percent_on_the_guest": 60}, "lowest_empty_orbital": {"eV": 6.7, "percent_on_the_guest": 38}}, "-4": {"nearest_atoms_Å": {"O": [2.0, 2.04, 2.09, 2.1], "Hf": [2.59], "Zr": [2.76, 2.87]}, "guest_off_its_site_Å": 1.0, "largest_move_of_a_host_atom_Å": 0.68, "the_cell's_moment_μB": 1, "moment_on_the_guest_μB": 0.93, "highest_filled_orbital": {"eV": 3.53, "percent_on_the_guest": 53}, "lowest_empty_orbital": {"eV": 6.39, "percent_on_the_guest": 31}}, "-5": {"nearest_atoms_Å": {"O": [2.03, 2.11, 2.12, 2.13], "Hf": [2.56], "Zr": [2.67, 2.73]}, "guest_off_its_site_Å": 1.01, "largest_move_of_a_host_atom_Å": 0.68, "the_cell's_moment_μB": 0, "highest_filled_orbital": {"eV": 3.71, "percent_on_the_guest": 51}, "lowest_empty_orbital": {"eV": 6.78, "percent_on_the_guest": 0}}}}}, "structure": {"host": {"relaxed_in": "r²SCAN", "relaxed_by": "our DFT code", "cell": {"a": 5.051, "b": 5.078, "c": 5.266, "beta": 90.03}, "sites": [["Hf", "2a", 0.2324, 0, 0.032], ["Zr", "2a", 0.234, 0.501, 0.4687], ["O", "2a", 0.0368, 0.2497, 0.7328], ["O", "2a", 0.0386, 0.7501, 0.7708], ["O", "2a", 0.428, 0.1385, 0.3663], ["O", "2a", 0.4337, 0.6431, 0.1328]], "starting_structure": "an ordered model of a disordered alloy, made by putting other elements into a structure from the Materials Project or the Crystallography Open Database and relaxing it with the learned potential PET-OMat"}, "defect_in_r²SCAN": {"supercell_vectors_Å": [[-0.005, 0.0, 10.532], [10.099, 0.0, 5.265], [-0.002, 10.155, 5.266]], "the_16_nearest_atoms_from_the_guest_by_charge_Å": {"+3": [["O", 1.48, 0.56, 0.84], ["O", -1.23, 1.18, -0.87], ["O", -0.93, -1.16, 1.22], ["O", 0.95, -1.65, -0.44], ["O", 0.94, 0.6, -1.66], ["O", -0.87, 1.21, 1.57], ["O", -1.28, -1.21, -1.27], ["O", 1.72, -1.83, 2.15], ["O", 1.02, 3.19, -0.52], ["Hf", 0.04, 2.54, -2.3], ["Hf", 0.01, -2.55, -2.32], ["O", -3.29, 0.73, 0.93], ["Zr", -2.36, -2.56, 0.34], ["Zr", -2.37, 2.56, 0.4], ["Hf", -2.35, 0.0, 2.68], ["Hf", -2.39, -0.06, -2.68]], "+2": [["O", 1.51, 0.62, 0.9], ["O", 0.93, -1.68, -0.44], ["O", -1.26, 1.22, -0.93], ["O", 0.93, 0.62, -1.65], ["O", -0.93, -1.21, 1.32], ["O", -0.89, 1.2, 1.57], ["O", -1.34, -1.21, -1.21], ["O", 1.7, -1.84, 2.16], ["O", 0.99, 3.21, -0.52], ["Hf", -0.01, 2.54, -2.28], ["Hf", -0.02, -2.54, -2.29], ["Zr", -2.36, -2.54, 0.36], ["Zr", -2.39, 2.54, 0.38], ["O", -3.32, 0.71, 0.93], ["Hf", -2.35, -0.01, 2.66], ["Hf", -2.4, -0.04, -2.64]], "+1": [["O", 1.61, 0.66, 0.91], ["O", 0.99, -1.65, -0.48], ["O", -1.28, 1.24, -0.97], ["O", -0.91, -1.2, 1.4], ["O", 1.01, 0.74, -1.66], ["O", -1.32, -1.2, -1.19], ["O", -0.9, 1.26, 1.57], ["O", 1.72, -1.82, 2.16], ["Hf", 0.01, -2.51, -2.27], ["Hf", 0.02, 2.56, -2.25], ["Zr", -2.34, -2.5, 0.38], ["O", 1.0, 3.28, -0.51], ["Zr", -2.35, 2.57, 0.38], ["O", -3.31, 0.73, 0.92], ["Hf", -2.36, 0.01, -2.61], ["Hf", -2.32, 0.03, 2.66]], "0": [["O", 0.92, -1.75, -0.3], ["O", 0.95, 0.87, -1.56], ["O", 1.54, 0.82, 1.04], ["O", -1.41, -1.1, -1.07], ["O", -1.02, -1.0, 1.53], ["O", -1.37, 1.42, -0.76], ["O", -1.23, 1.57, 1.98], ["Hf", -0.06, -2.4, -2.13], ["O", 1.63, -1.66, 2.32], ["Hf", -0.09, 2.72, -2.06], ["Zr", -2.43, -2.34, 0.55], ["Hf", -2.44, 0.18, -2.42], ["O", 0.9, 3.44, -0.33], ["Hf", 2.67, 0.17, -2.43], ["Zr", 2.67, -2.4, 0.56], ["Zr", -2.42, 2.7, 0.58]], "-1": [["O", 0.88, -1.83, -0.09], ["O", 1.04, 1.07, -1.44], ["O", -1.57, -1.07, -0.91], ["O", -1.36, 1.48, -0.67], ["O", 1.59, 0.86, 1.12], ["O", -1.04, -0.95, 1.67], ["Hf", -0.07, -2.26, -1.92], ["O", -1.25, 1.66, 2.12], ["Hf", -2.42, 0.26, -2.29], ["O", 1.64, -1.61, 2.47], ["Zr", -2.44, -2.27, 0.69], ["Hf", -0.08, 2.81, -1.92], ["Hf", 2.67, 0.25, -2.3], ["O", 1.61, -1.54, -2.81], ["Zr", 2.67, -2.34, 0.7], ["O", 0.91, 3.56, -0.2]], "-2": [["O", 0.92, 1.3, -1.34], ["O", 0.64, -2.0, 0.07], ["O", -1.67, -1.01, -0.81], ["O", 1.49, 0.94, 1.24], ["O", -1.48, 1.56, -0.61], ["O", -1.15, -0.9, 1.78], ["Hf", -0.2, -2.22, -1.81], ["O", -1.37, 1.72, 2.2], ["Hf", 2.42, 0.24, -2.11], ["Hf", -2.53, 0.34, -2.17], ["O", 1.51, -1.54, 2.57], ["Zr", -2.54, -2.19, 0.78], ["Hf", -0.24, 2.92, -1.83], ["O", 1.51, -1.57, -2.7], ["Zr", 2.51, -2.27, 0.79], ["O", 3.48, -1.02, -0.81]], "-3": [["O", 0.96, 1.45, -1.14], ["O", -1.74, -1.0, -0.67], ["O", 0.57, -2.04, 0.23], ["O", 1.49, 0.98, 1.39], ["O", -1.5, 1.64, -0.44], ["O", -1.2, -0.87, 1.92], ["Hf", -0.22, -2.18, -1.66], ["Hf", 2.32, 0.22, -1.93], ["Hf", -2.47, 0.38, -1.99], ["O", -1.39, 1.76, 2.35], ["O", 1.51, -1.62, -2.57], ["Zr", 2.45, -2.21, 0.91], ["Hf", -0.26, 2.98, -1.67], ["O", 1.49, -1.51, 2.71], ["Zr", -2.56, -2.16, 0.93], ["O", -1.24, -0.88, -3.3]], "-5": [["O", 1.78, -0.53, 0.87], ["O", 0.91, -0.44, -1.86], ["O", -1.16, 0.37, 1.76], ["O", -1.68, 0.36, -1.29], ["Hf", -0.01, 1.5, -2.09], ["Zr", 2.29, 1.4, 0.31], ["Zr", -2.27, 1.55, 0.32], ["O", -1.11, -2.2, 1.49], ["O", -1.51, -2.28, -1.32], ["O", 1.26, 2.84, -0.86], ["Hf", -0.02, 1.61, 2.89], ["O", -0.97, 2.97, 1.39], ["O", 0.86, -3.35, -0.46], ["O", -1.37, 2.95, -1.26], ["O", -3.4, -0.27, 0.86], ["O", 1.72, 2.31, 2.11]]}}}, "notes": {"on all the methods": ["Charges from +3 to −5 were calculated, in a supercell of 96 atoms whose images lie 10.5 Å apart. There, at one mean-value k-point, away from Γ, VASP relaxed 168 defect structures with PBEsol, and then, with r²SCAN, the best at each charge that the defect held. A relaxation stops, often at its first step in the second functional, once it is predicted to gain under 4 meV more in the first or 8 meV in the second (16 after its first step), and that gain is counted. One that runs out of steps may have up to 50 meV left. The size correction (after Kumagai and Oba) uses a static permittivity of 20 to 26 by axis. Of the structures in PBEsol, 76 began from random distortions, at charges of +3, +2, +1, 0, −1, −2, −3, −4 and −5, and eleven of these came to no usable end. Where PBEsol left other forms near the best there, the lowest few were relaxed in r²SCAN too. Last, 13 in PBEsol began from the best structure of a nearby charge. That stage found no clearly lower state that is counted. Since the first supercell's size can decide between close structures, two more of them, at charges of −3 and −4, were relaxed in r²SCAN in a larger one too. No clearly lower state came of that.", "Only the nearest neighbours are listed, so longer bonds may be left out.", "Every value leaves out spin–orbit coupling, which in r²SCAN narrows the host's gap by 0.03 eV (1%). It is strong in the 5d shell of Re, so any level or spin that involves that shell is less sure.", "The host was relaxed with its symmetry kept. On a coarser k-mesh that both codes took, VASP's gap with the supercell's PAW files differs from our DFT code's in HSE06 by −0.027 eV (−0.5%), and in DD-RSH-CAM by −0.045 eV (−0.7%). The conduction-band bottom is set by our DFT code's gap, so depths below it from VASP's cells would change by as much against VASP's own.", "DD-RSH-CAM's share of exact exchange comes from the electronic permittivity in r²SCAN, and wasn't made self-consistent. Fitted to the screening in the random-phase approximation on r²SCAN's bands, its inverse range is 1.51 Å⁻¹.", "The search can still miss a lower structure. In 91 settled defects of a random sample, twelve further random starting structures at each charge that they held lowered the least energy at some Fermi level by over 0.1 eV in 11, in r²SCAN's first supercell. The median of those falls was 0.4 eV (17% of the gap), and the largest 1.9 eV. Counting unstable charges too, 27 of 424 states fell by over 0.1 eV. This record's values include no such further random structures.", "To scale any error here, 0.1 eV is 1.8% of this crystal's gap in HSE06. The tests and other runs of ours that the methods' notes cite mostly used earlier builds of the programs."], "on r²SCAN": ["Aligned by the mean electrostatic potential, HSE06's valence-band top lies 0.73 eV below r²SCAN's, and its conduction-band bottom 0.41 eV above r²SCAN's, whose gap is 4.57 eV with the supercell's settings. Unless it is said below, a deep level stays put while those edges move, so its depth changes by that edge's shift.", "With r²SCAN, VASP also relaxed the states that are stable or nearly so in a larger supercell, of 192 atoms whose images lie 14.3 Å apart, and corrected them likewise. That changed their energies by +0.08 eV at +3, +0.01 eV at +2, −0.01 eV at +1, 0.00 eV at 0, +0.01 eV at −1, +0.04 eV at −2, +0.09 eV at −3, +0.14 eV at −4 and +0.20 eV at −5. The results include those changes, while the structures and the relaxation that follows a capture are the first cell's. Any other charge takes the change of the nearest one that was repeated. Counting from the valence-band top, the first cell alone gave (+3/+2) at 1.70 eV; (+2/+1) at 1.92 eV; (+1/0) at 3.07 eV; (0/−1) at 4.21 eV; (−1/−2) at 4.61 eV; (−2/−3) at 4.69 eV; (−3/−5) at 4.79 eV.", "The level (−3/−5) takes more than one electron at once, but there the charge −4 lies 0.02 eV higher, so near that a negative U isn't shown.", "At a charge of +3, it has 7 O at 1.79 to 2.17 Å, where Zr had 7 O at 2.04 to 2.26 Å. At a charge of +2, with one unpaired electron and 82% of the atoms' spin on one Re, it has 7 O at 1.86 to 2.18 Å, where Zr had 7 O at 2.04 to 2.26 Å. At a charge of +1, with two unpaired electrons and 84% of the atoms' spin on one Re, it has 7 O at 1.96 to 2.21 Å, where Zr had 7 O at 2.04 to 2.26 Å. At a charge of 0, with three unpaired electrons and 85% of the atoms' spin on one Re, it has 6 O at 2.00 to 2.12 Å, where Zr had 7 O at 2.04 to 2.26 Å (of which 1 O is now 2.81 Å away), and lies 0.3 Å off the site. At a charge of −1, with two unpaired electrons and 87% of the atoms' spin on one Re, it has 6 O at 2.04 to 2.18 Å, where Zr had 7 O at 2.04 to 2.26 Å (of which 1 O is now 2.97 Å away), and lies 0.4 Å off the site.", "These energies put the crystal 19 meV per atom above its competing phases of other formulas, which is within the functional's error, so it is taken as level with them, which narrows the chemical potentials' range or fixes them.", "At a charge of 0 the defect can capture a hole from the valence-band top, which frees 3.07 eV. The atoms then move, by 4.4 amu^½ Å in mass-weighted distance, and give 1.22 eV to phonons, so the emission peaks at 1.86 eV. Of that relaxation, 0.29 eV is the correction for the cell's size, mostly for the ions' polarisation beyond it. The motion and its forces are only those within the cell. By the forces that set off that motion, the phonons' mean energy is 59 meV, and so the Huang–Rhys factor is 21. That makes the band 0.63 eV wide at half its height in the cold, and 0.70 eV at 300 K. The two states' parabolas cross 0.71 eV up, which is the classical barrier to capture without light. Any error in HSE06's gap passes into these energies. Stiff modes rule the phonons' mean energy, so the Huang–Rhys factor is a lower bound. This isn't the light of a transition within Re's own d or f shells, which wasn't calculated. The hole is taken from its band's edge, though by this method it first traps itself in this crystal, by 0.58 eV, which would lower the zero-phonon line by as much. In our tests of an earlier version of this method in GaN, emission peaks were 0.15 to 0.9 eV too low, or 4 to 26% of its gap.", "Where Re has a partly filled d or f shell, its levels are less sure, since r²SCAN misplaces such a shell. At a charge of −5 the correction for the cell's size is 2.1 eV. It takes the charge as a point, and hasn't been tested here at so high a charge, so what rests on that state is less sure than usual.", "O₂ is taken as no richer than at 1000 K and 1 bar, and all else is at 0 K. With the Fermi level less than 1.77 eV above the valence-band top, or less than 0.76 eV below the conduction-band bottom, its energy is below zero, so it would form until it had pushed the Fermi level back.", "The size correction reaches 2.1 eV in the first supercell, so the energy at a charge of −5 is less sure. The charge −2 is stable by only 0.04 eV, which is within this method's error, so it may not be stable at all. Its structure at a charge of −2, −3 and −5 isn't described here, and may differ by bonds that are broken or made. HSE06 often makes so wide a gap too narrow, by a few tenths of an eV or, in the widest, by over 2 eV, so levels may lie further from one edge or both than is given, and one just inside the true gap may be missed. The edges' error also passes into the formation energies of charged states, and of those with a shallow or localised carrier.", "The chemical potentials rest on energies at 0 K in r²SCAN, by our DFT code, of the elements, the host and any competing phases, each relaxed within its symmetry and searched for lower magnetic states in small cells. Those phases were picked from lists of known and predicted crystals by earlier calculations and learned potentials' estimates, so one may have been missed. Unmeasured cells that seem to be only the host with a little of the guest weren't counted.", "The formation energy depends only on the difference between the two chemical potentials, and other pairs may give the same."], "on HSE06": ["Our DFT code then relaxed the perfect cell and nine of the defect's structures in HSE06, on the same lattice. The perfect cell's atoms moved by up to 0.02 Å, which gained 0.13 eV, and the defect's structures were given the same moves beforehand. The valence-band top and the gap of 5.74 eV are HSE06's by our DFT code for the crystal's own cell, whose atoms were relaxed likewise, but on a k-mesh and with its symmetry kept. That widened the gap by 0.03 eV.", "At each structure's end our DFT code searched for a lower electronic state, with the net spin free. The atoms were held in that search, so it can miss a state that is lower only once they have moved. For the states that count it found none more than 0.03 eV lower.", "With r²SCAN, VASP also relaxed the states that are stable or nearly so in a larger supercell, of 192 atoms whose images lie 14.3 Å apart, and corrected them likewise. That changed their energies by +0.08 eV at +3, +0.01 eV at +2, −0.01 eV at +1, 0.00 eV at 0, +0.01 eV at −1, +0.04 eV at −2, +0.09 eV at −3, +0.14 eV at −4 and +0.20 eV at −5. HSE06 wasn't run in that cell, and its energies at those charges are given the same changes. Any other charge takes the change of the nearest one that was repeated.", "As the Fermi level rises through the gap, the defect's charge goes from +3 to +2, then +1, then 0, then −1, then −2, then −3, then −4, then −5. (+3/+2) lies 1.61 eV above the valence-band top and 4.13 eV below the conduction-band bottom. (+2/+1) lies 1.90 eV above the valence-band top and 3.84 eV below the conduction-band bottom. (+1/0) lies 3.04 eV above the valence-band top and 2.70 eV below the conduction-band bottom. (0/−1) lies 4.42 eV above the valence-band top and 1.32 eV below the conduction-band bottom. (−1/−2) lies 4.87 eV above the valence-band top and 0.86 eV below the conduction-band bottom. (−2/−3) lies 4.89 eV above the valence-band top and 0.85 eV below the conduction-band bottom. (−3/−4) lies 4.96 eV above the valence-band top and 0.78 eV below the conduction-band bottom. (−4/−5) lies 4.96 eV above the valence-band top and 0.78 eV below the conduction-band bottom.", "Counting from the valence-band top, the study from r²SCAN's energies, in HSE06's gap of 5.71 eV on r²SCAN's structure, has (+3/+2) at 1.63 eV; (+2/+1) at 1.90 eV; (+1/0) at 3.07 eV; (0/−1) at 4.22 eV; (−1/−2) at 4.64 eV; (−2/−3) at 4.73 eV; (−3/−5) at 4.84 eV.", "At a charge of +3, it has 7 O at 1.76 to 2.16 Å, where Zr had 7 O at 2.03 to 2.26 Å. At a charge of +2, with one unpaired electron and 73% of the atoms' spin on one Re, it has 7 O at 1.83 to 2.16 Å, where Zr had 7 O at 2.03 to 2.26 Å. At a charge of +1, with two unpaired electrons and 76% of the atoms' spin on one Re, it has 7 O at 1.95 to 2.20 Å, where Zr had 7 O at 2.03 to 2.26 Å. At a charge of 0, with three unpaired electrons and 77% of the atoms' spin on one Re, it has 6 O at 1.99 to 2.11 Å, where Zr had 7 O at 2.03 to 2.26 Å (of which 1 O is now 2.81 Å away), and lies 0.3 Å off the site. At a charge of −1, with two unpaired electrons and 80% of the atoms' spin on one Re, it has 6 O at 2.02 to 2.17 Å, where Zr had 7 O at 2.03 to 2.26 Å (of which 1 O is now 2.98 Å away), and lies 0.4 Å off the site.", "The defect's own relaxation in HSE06 gained 0.09 eV at +3, 0.04 eV at +2, 0.01 eV at +1, 0.01 eV at 0, 0.01 eV at −1, 0.01 eV at −2, 0.03 eV at −3, 0.02 eV at −4 and 0.04 eV at −5.", "At a charge of 0 the defect can capture a hole from the valence-band top, which frees 3.04 eV. The atoms then move, by 4.4 amu^½ Å in mass-weighted distance, and give 1.30 eV to phonons, so the emission peaks at 1.74 eV. Of that relaxation, 0.31 eV is the correction for the cell's size, mostly for the ions' polarisation beyond it. The motion and its forces are only those within the cell. By the forces that set off that motion, the phonons' mean energy is 65 meV, and so the Huang–Rhys factor is 20. That makes the band 0.69 eV wide at half its height in the cold, and 0.74 eV at 300 K. The two states' parabolas cross 0.58 eV up, which is the classical barrier to capture without light. Any error in HSE06's gap passes into these energies. Stiff modes rule the phonons' mean energy, so the Huang–Rhys factor is a lower bound. This isn't the light of a transition within Re's own d or f shells, which wasn't calculated. This hybrid's light, as it's calculated here, wasn't checked against measurement.", "Where Re has a partly filled d or f shell, its levels are less sure, since its starting structures and spins come from semilocal functionals, and a hybrid too can misplace such a shell. At a charge of −5 the correction for the cell's size is 1.9 eV. It takes the charge as a point, and hasn't been tested here at so high a charge, so what rests on that state is less sure than usual.", "The charges −2, −3 and −4 are stable by 0.04 eV at most, which is within this method's error, so they may not all be stable. HSE06 often makes so wide a gap too narrow, by a few tenths of an eV or, in the widest, by over 2 eV, so levels may lie further from one edge or both than is given, and one just inside the true gap may be missed."], "on DD-RSH-CAM": ["Our DFT code then relaxed the perfect cell and nine of the defect's structures in DD-RSH-CAM, on the same lattice. The perfect cell's atoms moved by up to 0.06 Å, which gained 0.25 eV, and the defect's structures were given the same moves beforehand. The valence-band top and the gap of 6.72 eV are DD-RSH-CAM's by our DFT code for the crystal's own cell, whose atoms were relaxed likewise, but on a k-mesh and with its symmetry kept. That widened the gap by 0.06 eV. DD-RSH-CAM's share of exact exchange falls from 100% at short range to 20% at long range, which is the inverse of the crystal's electronic permittivity, and is half way between at 0.3 Å. Where a band edge is made of d levels whose shell isn't full, DD-RSH-CAM's gap can be far too wide: by 1 to 3 eV in the monoxides from MnO to NiO (Liu et al., 2020, J. Phys.: Condens. Matter 32, 015502). In our tests it is 0.7 eV too wide in TiO₂, whose shell is empty, and in LiCoO₂, whose cobalt has no moment, it is 6.5 eV where HSE06 gives 4.2.", "At each structure's end our DFT code searched for a lower electronic state, with the net spin free. The atoms were held in that search, so it can miss a state that is lower only once they have moved. For the states that count it found none more than 0.03 eV lower.", "With r²SCAN, VASP also relaxed the states that are stable or nearly so in a larger supercell, of 192 atoms whose images lie 14.3 Å apart, and corrected them likewise. That changed their energies by +0.08 eV at +3, +0.01 eV at +2, −0.01 eV at +1, 0.00 eV at 0, +0.01 eV at −1, +0.04 eV at −2, +0.09 eV at −3, +0.14 eV at −4 and +0.20 eV at −5. DD-RSH-CAM wasn't run in that cell, and its energies at those charges are given the same changes. Any other charge takes the change of the nearest one that was repeated.", "It takes more than one electron at once, but there the charge −2 lies 0.01 eV higher and −3 lies 0.01 eV higher, so near that a negative U isn't shown. (−4/−5) lies 5.69 eV above the valence-band top and 1.03 eV below the conduction-band bottom.", "Counting from the valence-band top, the study from r²SCAN's energies, in HSE06's gap of 5.7 eV, has (+3/+2) at 1.63 eV; (+2/+1) at 1.90 eV; (+1/0) at 3.07 eV; (0/−1) at 4.22 eV; (−1/−2) at 4.64 eV; (−2/−3) at 4.73 eV; (−3/−5) at 4.84 eV. That puts (+3/+2) 4.08 eV, (+2/+1) 3.81 eV, (+1/0) 2.63 eV, (0/−1) 1.48 eV, (−1/−2) 1.06 eV, (−2/−3) 0.97 eV and (−3/−5) 0.86 eV below HSE06's conduction-band bottom.", "At a charge of +3, it has 7 O at 1.74 to 2.20 Å, where Zr had 7 O at 2.03 to 2.29 Å. At a charge of +2, with one unpaired electron and 76% of the atoms' spin on one Re, it has 7 O at 1.82 to 2.19 Å, where Zr had 7 O at 2.03 to 2.29 Å. At a charge of +1, with two unpaired electrons and 78% of the atoms' spin on one Re, it has 7 O at 1.94 to 2.23 Å, where Zr had 7 O at 2.03 to 2.29 Å. At a charge of 0, with three unpaired electrons and 79% of the atoms' spin on one Re, it has 6 O at 1.99 to 2.10 Å, where Zr had 7 O at 2.03 to 2.29 Å (of which 1 O is now 2.84 Å away), and lies 0.3 Å off the site. At a charge of −1, with two unpaired electrons and 82% of the atoms' spin on one Re, it has 6 O at 2.01 to 2.16 Å, where Zr had 7 O at 2.03 to 2.29 Å (of which 1 O is now 3.00 Å away), and lies 0.4 Å off the site.", "The defect's own relaxation in DD-RSH-CAM gained 0.17 eV at +3, 0.08 eV at +2, 0.02 eV at +1, 0.02 eV at 0, 0.03 eV at −1, 0.06 eV at −2, 0.08 eV at −3, 0.08 eV at −4 and 0.13 eV at −5.", "Of that relaxation, 0.32 eV is the correction for the cell's size, mostly for the ions' polarisation beyond it. The motion and its forces are only those within the cell. By the forces that set off that motion, the phonons' mean energy is 70 meV, and so the Huang–Rhys factor is 19. That makes the band 0.71 eV wide at half its height in the cold, and 0.76 eV at 300 K. The two states' parabolas cross 0.82 eV up, which is the classical barrier to capture without light. Any error in DD-RSH-CAM's gap passes into these energies. Stiff modes rule the phonons' mean energy, so the Huang–Rhys factor is a lower bound. This isn't the light of a transition within Re's own d or f shells, which wasn't calculated. This hybrid's light, as it's calculated here, wasn't checked against measurement.", "Where Re has a partly filled d or f shell, its levels are less sure, since its starting structures and spins come from semilocal functionals, and a hybrid too can misplace such a shell. At a charge of −5 the correction for the cell's size is 2.0 eV. It takes the charge as a point, and hasn't been tested here at so high a charge, so what rests on that state is less sure than usual.", "The charge +2 is stable by only 0.11 eV, which is within this method's error, so it may not be stable at all."]}, "run_times": ["HSE06 single point, with a search for lower states, in our DFT code, 2 runs (96 atoms): 774 to 1,130 s each on 8 vCPUs (AMD EPYC).", "HSE06 relaxation, with a search for lower states, in our DFT code, 10 runs (96 atoms): 505 to 5,900 s each on 8 vCPUs (AMD EPYC, Intel Xeon).", "HSE06 band edges of the host in our DFT code (12 atoms): 17 s on 16 vCPUs (AMD EPYC).", "HSE06 relaxation of the host's own cell in our DFT code (12 atoms): 60 s on 8 vCPUs (Intel Xeon).", "HSE06 band edges of the host in our DFT code (12 atoms): 54 s on 8 vCPUs (Intel Xeon).", "DD-RSH-CAM single point, with a search for lower states, in our DFT code, 2 runs (96 atoms): 1,252 to 5,842 s each on 8 vCPUs (AMD EPYC, Intel Xeon).", "DD-RSH-CAM relaxation, with a search for lower states, in our DFT code, 10 runs (96 atoms): 1,147 to 8,349 s each on 8 vCPUs (AMD EPYC, Intel Xeon).", "DD-RSH-CAM band edges of the host in our DFT code (12 atoms): 31 s on 16 vCPUs (AMD EPYC).", "DD-RSH-CAM relaxation of the host's own cell in our DFT code (12 atoms): 119 s on 8 vCPUs (AMD EPYC).", "DD-RSH-CAM band edges of the host in our DFT code (12 atoms): 67 s on 8 vCPUs (AMD EPYC).", "HSE06 single point of a reference in our DFT code, 2 runs (2 atoms): 41 to 48 s each on 8 vCPUs (AMD EPYC).", "r²SCAN single point, with a search for lower states, in our DFT code, 9 runs (96 atoms): 56 to 799 s each on 8 vCPUs (AMD EPYC, Intel Xeon).", "r²SCAN single point of a reference in our DFT code, 2 runs (2 atoms): 6 to 8 s each on 8 vCPUs (AMD EPYC).", "G₀W₀ of the host in our DFT code (12 atoms): 27 s on 16 vCPUs (AMD EPYC).", "G₀W₀ of a doped supercell in our DFT code, 2 runs (96 atoms): 174 to 180 s each on 16 vCPUs (Intel Xeon)."]}